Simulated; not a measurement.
{"formula": "Cs3CeF7", "space_group": "Cm", "property": "spin–orbit splittings at the band edges", "method": {"name": "r²SCAN with spin–orbit coupling", "program": "dft", "known_error": "In our tests on 11 semiconductors with no atom heavier than tellurium, r²SCAN's split-off energies were typically 5% under the measured ones (in Carrier and Wei, arXiv:cond-mat/0403409), while its gaps are usually too narrow, and its spin splittings have had only one test against measurement (Sakano et al., arXiv:1205.3005)."}, "notes": ["The bands, and so the gap, were made self-consistent with spin–orbit coupling, with no atom moved.", "Coordinates of k are in the reciprocal axes of the conventional cell.", "The remaining notes are on the crystal's structure and ground state.", "The gap of a halide in r²SCAN is typically 25 to 35% too narrow, by our tests."], "structure": {"cell": {"a": 9.402, "b": 8.981, "c": 7.652, "beta": 124.15}, "sites": [["Cs", "2a", 0, 0, 0], ["Cs", "4b", 0.0014, 0.2617, 0.5033], ["Ce", "2a", 0.4557, 0, 0.9708], ["F", "2a", 0.1654, 0, 0.7668], ["F", "2a", 0.3701, 0, 0.19], ["F", "2a", 0.6251, 0, 0.8534], ["F", "4b", 0.1266, 0.3298, 0.2068], ["F", "4b", 0.3753, 0.2074, 0.7766]], "relaxed_in": "r²SCAN", "starting_structure": "a guess, made by putting other elements into another crystal's structure, and relaxing or resizing it with learned potentials"}, "values": {"r²SCAN_gap_without_the_coupling_eV": 3.34, "r²SCAN_gap_with_the_coupling_eV": 3.21, "valence_top_at": "near k = (0.17, 0.42, −0.17)", "conduction_bottom_at": "near k = (0.67, 0, 0)", "valence_spin_splitting_meV": 28, "conduction_spin_splitting_meV": 1}, "ground_state": {"method": "r²SCAN", "program": "dft", "energy_above_hull_meV_per_atom": 0, "magnetic_order": "none"}, "notes_on_the_results": {"notes": ["Without the coupling, the conduction edge at the zone-boundary point k = (0, 1, 0) has three levels within 120 meV. With it, the second pair of levels there lies 146 meV higher than the first, and the third 195 meV higher. The closest fit to one threefold level has a split-off energy of 129 meV. That doesn't count as a value, since they may be unrelated f levels of Ce.", "Without the coupling, the valence edge isn't a threefold level that lies clear of the other bands, so it gets no split-off energy.", "Spins at the valence edge: the band's two branches lie 28 meV apart. The edge is a valley away from the k-points at which time reversal makes them meet, so it has no linear coefficient. Of such points the band comes nearest to the edge at the zone-boundary point k = (0.5, 0.5, −0.5), 14 meV lower, near which its branches part by 2αk, with α of 0.08 eV Å roughly along [0 1 −3] and under 0.05 across it.", "Spins at the conduction edge: the band's two branches lie within 1 meV of each other. The edge is a valley away from the k-points at which time reversal makes them meet, so it has no linear coefficient."]}, "run_times": {"this_property": ["r²SCAN+SOC single point with band energies (11 atoms, 36 k-points, with a search for the band edges over many further k-points): 34 s on 16 vCPUs (AMD EPYC)."]}}